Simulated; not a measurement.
{"formula": "SrPo", "space_group": "Fm-3m", "property": "Seebeck coefficient against doping and temperature", "of": {"carriers": "electrons"}, "method": {"name": "Boltzmann equation at a constant relaxation time, on HSE06's bands with spin–orbit coupling, as our own script fitted them to its levels and r²SCAN's", "program": "The DFT code and BoltzTraP2 26.3.1", "known_error": "In our only tests with gaps over 1 eV in r²SCAN, on three oxides and TiCoSb, whose gaps reach 2.2 eV, it fell short of all 14 measured coefficients, typically by a third."}, "notes": ["BoltzTraP2 interpolated the bands from 104 k-points that symmetry leaves distinct, and misses further points near the edges by about 1 meV.", "Each mass is that of one parabolic band with as many electrons and the same conductivity or Seebeck coefficient.", "While one sign of carrier conducts, the coefficient depends on how the relaxation time changes with energy, and not on its length. The second set of values has scattering in proportion to the density of states, which in doped crystals missed measurements by more, nearly always falling short, and sometimes had the wrong sign.", "The highest power factor is sought among the dopings of 10¹⁷ to 10²¹ per cm³ that give the coefficient the carriers' own sign, and leave the Fermi level within 0.5 eV of the gap.", "Doping only moves the Fermi level in the static crystal's bands, which is crude at 10²¹ per cm³. Phonon drag and polarons are left out, and whether the crystal can be so doped or so heated isn't calculated.", "The remaining notes are on the crystal's structure and ground state.", "Rough estimates, from structures that learned potentials relaxed, put some other structures of this formula higher, and DFT didn't calculate them.", "Nearly all the compounds of Po from which the hull is built are copies of like elements' compounds, so a missing competing phase is likelier than usual.", "Without spin–orbit coupling, the gap in r²SCAN+rVV10 of a compound of Pb, Bi or Po can be far wider than the real one, as it is in PbTe and Bi₂Te₃.", "With spin–orbit coupling a gap in r²SCAN+rVV10 is usually too narrow, so it needn't be nearer the real one than the gap without."], "caution": "Some of these results are doubtful; see the notes after them.", "structure": {"cell": {"a": 6.811}, "sites": [["Sr", "4a", 0, 0, 0], ["Po", "4b", 0.5, 0.5, 0.5]], "relaxed_in": "r²SCAN+rVV10", "starting_structure": "a measured one from the Crystallography Open Database"}, "values": {"net_doping_per_cm3": [1e+18, 1e+19, 1e+20, 1e+21], "seebeck_coefficient_microvolt_per_K": {"300 K": [-472, -277, -108, -28], "600 K": [-563, -366, -180, -54], "900 K": [-618, -420, -229, -80]}, "seebeck_coefficient_with_scattering_by_density_of_states_microvolt_per_K": {"300 K": [-422, -230, -75, -13], "600 K": [-513, -317, -136, -27], "900 K": [-565, -368, -180, -42]}, "conductivity_over_relaxation_time_1e18_per_ohm_m_s": {"300 K": [0.085, 0.84, 8.2, 72], "600 K": [0.081, 0.81, 8.0, 71], "900 K": [0.079, 0.79, 7.8, 70]}, "undoped_seebeck_coefficient_microvolt_per_K": {"900 K": -121}, "undoped_seebeck_coefficient_with_scattering_by_density_of_states_microvolt_per_K": {"900 K": 177}, "undoped_conductivity_over_relaxation_time_1e18_per_ohm_m_s": {"900 K": 0.0016}, "undoped_carriers_of_each_sign_per_cm3": {"900 K": 1.1e+16}, "fermi_level_above_the_conduction_band_bottom_eV": {"300 K": [-0.08, -0.01, 0.08, 0.39], "600 K": [-0.21, -0.09, 0.06, 0.38], "900 K": [-0.36, -0.18, 0.02, 0.37]}, "conductivity_mass_in_electron_masses": {"300 K": [0.33, 0.33, 0.34, 0.39], "600 K": [0.35, 0.35, 0.35, 0.39], "900 K": [0.36, 0.36, 0.36, 0.4]}, "seebeck_mass_in_electron_masses": {"300 K": [0.85, 0.85, 0.85, 0.92], "600 K": [0.86, 0.86, 0.87, 0.92], "900 K": [0.88, 0.88, 0.88, 0.93]}, "highest_power_factor_over_relaxation_time_1e10_W_per_m_K2_s": {"300 K": 9.8, "600 K": 28, "900 K": 51}, "doping_at_that_power_factor_per_cm3": {"300 K": 7e+19, "600 K": 2e+20, "900 K": 4e+20}, "seebeck_coefficient_at_that_power_factor_microvolt_per_K": {"300 K": -134, "600 K": -128, "900 K": -133}, "gap_of_these_bands_eV": 1.37}, "ground_state": {"method": "r²SCAN+rVV10", "program": "dft", "energy_above_hull_meV_per_atom": 0, "magnetic_order": "none"}, "notes_on_the_results": {"notes": ["The bands are r²SCAN's, corrected by a fit to HSE06's own levels at 56 k-points. Near the edges the fit misses a point that is left out of it by about 2 meV, on average.", "The bands have a gap of 1.37 eV, against a gap of 1.20 eV in r²SCAN with spin–orbit coupling.", "Within 0.3 eV of their bottom, the conduction bands have minima at X (3 valleys) and at Γ (one valley, 0.22 eV higher). Valleys with a barrier of under 15 meV between them count as one.", "The undoped values hang on the gap, and the coefficient above all on the assumption that electrons and holes have the same relaxation time. At 900 K the two sets disagree even in its sign, so the bands alone don't settle it. At 900 K they hold only for a perfect crystal, since a real one's defects can outnumber so few carriers. At 300 and 600 K the gap is too wide for the sums to give them."]}, "run_times": {"this_property": ["r²SCAN single point, 2 runs (2 atoms): 1 s (5×5×5 k-mesh) and 2 s (8×8×8 k-mesh) on 4 vCPUs (AMD EPYC).", "r²SCAN single point with band energies, 3 runs (2 atoms, 5×5×5 k-mesh): from 1 s (bands at 6 k-points) to 2 s (bands at 12 k-points) on 4 vCPUs (AMD EPYC), summing to 5 s.", "r²SCAN+SOC single point with band energies, 5 runs (2 atoms, 5×5×5 k-mesh): from 5 s (bands at 7 k-points) to 15 s (bands at 60 k-points) on 4 vCPUs (AMD EPYC), summing to 50 s.", "Gaussian-process model of a hybrid's correction to the bands, 3 runs: 1 s each on 4 vCPUs (AMD EPYC), summing to 3 s.", "HSE06+SOC single point with band energies, 2 runs (2 atoms, 4×4×4 k-mesh, light settings): 57 s (bands at 20 k-points) and 2.3 min (bands at 28 k-points) on 16 vCPUs (AMD EPYC).", "BoltzTraP2, band interpolation and Boltzmann transport (2 atoms, 3 bands, 104 irreducible k-points): 11 s on 4 vCPUs (AMD EPYC).", "BoltzTraP2, band interpolation and search for valleys (2 atoms, 3 bands, 104 irreducible k-points): 10 s on 4 vCPUs (AMD EPYC).", "Together these used 58 vCPU-minutes."]}}